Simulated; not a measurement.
{"formula": "LaNi3Ge2", "space_group": "P6_3/mmc", "property": "orbital make-up of the electronic states", "method": {"name": "r²SCAN, with Löwdin's projections of the states", "program": "our DFT code", "known_error": "In our tests on 61 crystals, our DFT code and VASP agreed within 0.05 eV on a centre and 1 point on a share nine times in ten, but another choice of orbitals often changes a share by 10 to 60% of itself, and typically moves a centre by 0.1 eV, or by 0.3 for an early metal's d and 0.7 for a metal's p."}, "notes": ["Our DFT code projects the states on free atoms' orbitals, made orthogonal by Löwdin's method, and our own script averages over energy, so counts and shares are approximate.", "A shell's centre is the mean energy of the middle 80% of its filled states, over all its element's atoms, and its marks are the means around their 10% and 90% points. Its count includes its share of the bonds, so a formally empty shell has one too.", "Energies are from the Fermi level, and states are counted down to −12 eV, or −17 for La 5d, Ge 4s and Ge 4p. A shell may have gaps between its marks, so its centre is a mean and needn't be a level. Weight in a distant band can pull a mark far out, and the centre too.", "Densities of states are of both spins, and are converged to about 5%, except beside narrow peaks and in dips. Those at the Fermi level are averaged over about 0.1 eV, so beside a steep edge they take in its tail.", "The rest of the states lies in shells that aren't named, such as most elements' outer s, or in no orbital, as between the atoms. Most metals' empty p shells aren't projected on, so their neighbours' counts and shares take in part of that weight.", "The d shell of La is wide enough to take in part of the neighbours' states, so its weight in the filled states and at the Fermi level can be too high.", "The f shell of La is empty in the free atom, so its count is mixed in from other states, and its weight in the filled states and at the Fermi level depends much on the projection."], "structure": {"cell": {"a": 4.032, "c": 13.778}, "sites": [["La", "2b", 0, 0, 0.25], ["Ni", "2a", 0, 0, 0], ["Ni", "4f", "1/3", "2/3", 0.0725], ["Ge", "4f", "1/3", "2/3", 0.5995]], "relaxed_in": "r²SCAN", "starting_structure": "a calculated one from the Alexandria database"}, "values": {"filled_shells": {"La 5d": {"electrons_per_atom": 2.2, "centre_eV": -2.42, "lower_mark_eV": -7.5, "upper_mark_eV": -0.3}, "La 4f": {"electrons_per_atom": 0.2, "centre_eV": -1.72, "lower_mark_eV": -4.9, "upper_mark_eV": -0.2}, "Ni 3d": {"electrons_per_atom": 8.9, "centre_eV": -1.96, "lower_mark_eV": -3.6, "upper_mark_eV": -0.8}, "Ge 4s": {"electrons_per_atom": 1.4, "centre_eV": -9.15, "lower_mark_eV": -10.7, "upper_mark_eV": -5.2}, "Ge 4p": {"electrons_per_atom": 3.1, "centre_eV": -3.46, "lower_mark_eV": -5.9, "upper_mark_eV": -0.9}}, "states_at_the_fermi_level_per_eV_per_atom": 0.58, "mean_states_per_eV_per_atom_in_ranges_from_the_fermi_level": {"−1.5 to 0 eV": 1.24, "−0.3 to 0 eV": 0.64, "0 to 0.3 eV": 0.51, "0 to 1.5 eV": 0.47}, "shares_at_the_fermi_level_percent": {"Ni 3d": 53, "La 5d": 19, "Ge 4p": 17, "La 4f": 2, "Ge 4s": 2, "the rest": 7}, "states_at_the_fermi_level_per_eV_per_atom_of_its_element": {"La 5d": 0.67, "La 4f": 0.081, "Ni 3d": 0.61, "Ge 4s": 0.034, "Ge 4p": 0.3}}, "ground_state": {"method": "r²SCAN", "program": "our DFT code", "energy_above_hull_meV_per_atom": 11, "magnetic_order": "none"}, "notes_on_the_results": {"notes": ["Within 1.5 eV of the Fermi level the density of states, per eV and atom and averaged over about 0.1 eV, is highest (2.84) at −1.05 eV. It stays above half of that from −1.33 to −0.88 eV. Within 1.5 eV of the Fermi level it is lowest (0.36) at +1.30 eV."]}, "run_times": {"this_property": ["Our DFT code, r²SCAN single point with density of states (12 atoms, 300 k-points, 1,805-point k-mesh for the density of states): 23 s on 16 vCPUs (Intel Xeon)."]}}